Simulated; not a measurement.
{"formula": "SrLaAgSeS2", "space_group": "Cmcm", "property": "infrared spectrum", "method": {"name": "r²SCAN+rVV10, from the harmonic vibrations at Γ and the Born charges, with the response to a field in r²SCAN", "program": "dft", "known_error": "In our tests of r²SCAN on 200 measured infrared and Raman lines of 41 crystals, half of the frequencies were within 1.6% and nine in ten within 7%, soft ones worst, but no intensity was compared with a measurement."}, "notes": ["By symmetry, the optical modes are 5Ag + 4B1g + B2g + 5B3g, seen in Raman spectra alone; 6B1u + 6B2u + 4B3u, seen in infrared spectra alone; and 2Au, seen in neither.", "Only a few kinds of bond are examined in naming a mode's motion, so it may also stretch others.", "The lines are at their harmonic, transverse frequencies. Stability away from Γ wasn't calculated. Intensities are areas, averaged over directions and for a mole of the formula as it's written. A relative one has the largest as 100, and is null where symmetry forbids the line. Brackets give the direction of the field that is absorbed. Only the main shares of the kinetic energy are given.", "The remaining notes are on the crystal's structure and ground state.", "r²SCAN+rVV10 puts Cu's and Ag's filled d levels too high, so such a compound's gap is typically 0.6 to 1.1 eV too narrow, and can close."], "structure": {"cell": {"a": 4.162, "b": 13.539, "c": 11.029}, "sites": [["Ag", "4c", 0, 0.4778, 0.25], ["Sr", "4c", 0, 0.7649, 0.25], ["La", "4a", 0, 0, 0], ["Se", "4c", 0, 0.0979, 0.25], ["S", "8f", 0, 0.3621, 0.0721]], "relaxed_in": "r²SCAN+rVV10", "starting_structure": "a calculated one from the Open Quantum Materials Database"}, "values": {"infrared_active_lines": 16, "strongest_line_cm-1": 161, "its_intensity_km_per_mol": 468, "total_intensity_km_per_mol": 1872, "highest_polar_longitudinal_frequency_cm-1": 275, "lines": [{"frequency_cm-1": 40, "symmetry": "B1u (∥ c)", "relative_intensity": 3, "raman_active": false, "kinetic_energy": "Sr 42%, La 38%"}, {"frequency_cm-1": 52, "symmetry": "B1g", "relative_intensity": null, "raman_active": true, "kinetic_energy": "Ag 55%, Se 23%, Sr 22%"}, {"frequency_cm-1": 56, "symmetry": "Ag", "relative_intensity": null, "raman_active": true, "kinetic_energy": "Ag 57%, Se 18%, Sr 18%"}, {"frequency_cm-1": 62, "symmetry": "B3g", "relative_intensity": null, "raman_active": true, "kinetic_energy": "Sr 62%, Ag 24%"}, {"frequency_cm-1": 64, "symmetry": "Au", "relative_intensity": null, "raman_active": false, "kinetic_energy": "La 79%, S 21%"}, {"frequency_cm-1": 74, "symmetry": "B3u (∥ a)", "relative_intensity": 0, "raman_active": false, "kinetic_energy": "Ag 46%, La 37%"}, {"frequency_cm-1": 85, "symmetry": "B2u (∥ b)", "relative_intensity": 2, "raman_active": false, "kinetic_energy": "Ag 54%, La 33%"}, {"frequency_cm-1": 86, "symmetry": "B1u (∥ c)", "relative_intensity": 3, "raman_active": false, "kinetic_energy": "Ag 54%, Se 17%, La 15%"}, {"frequency_cm-1": 87, "symmetry": "B3g", "relative_intensity": null, "raman_active": true, "kinetic_energy": "Ag 63%, Sr 31%"}, {"frequency_cm-1": 94, "symmetry": "B1g", "relative_intensity": null, "raman_active": true, "kinetic_energy": "Sr 68%, Ag 29%"}, {"frequency_cm-1": 96, "symmetry": "B3u (∥ a)", "relative_intensity": 0, "raman_active": false, "kinetic_energy": "Sr 69%, Ag 16%"}, {"frequency_cm-1": 103, "symmetry": "B1u (∥ c)", "relative_intensity": 13, "raman_active": false, "kinetic_energy": "La 39%, Sr 30%, S 18%"}, {"frequency_cm-1": 119, "symmetry": "Ag", "relative_intensity": null, "raman_active": true, "kinetic_energy": "Sr 74%, Ag 23%"}, {"frequency_cm-1": 126, "symmetry": "B2u (∥ b)", "relative_intensity": 3, "raman_active": false, "kinetic_energy": "La 73%, Sr 21%"}, {"frequency_cm-1": 132, "symmetry": "B2u (∥ b)", "relative_intensity": 25, "raman_active": false, "kinetic_energy": "Sr 55%, La 29%"}, {"frequency_cm-1": 138, "symmetry": "B1u (∥ c)", "relative_intensity": 53, "raman_active": false, "kinetic_energy": "La 51%, Se 46%"}, {"frequency_cm-1": 139, "symmetry": "B3g", "relative_intensity": null, "raman_active": true, "kinetic_energy": "Se 94%"}, {"frequency_cm-1": 161, "symmetry": "B3u (∥ a)", "relative_intensity": 100, "raman_active": false, "kinetic_energy": "Se 55%, S 16%", "motion": "stretches Ag–Se"}, {"frequency_cm-1": 162, "symmetry": "B1g", "relative_intensity": null, "raman_active": true, "kinetic_energy": "Se 74%, Ag 15%", "motion": "stretches Ag–Se"}, {"frequency_cm-1": 164, "symmetry": "Au", "relative_intensity": null, "raman_active": false, "kinetic_energy": "S 79%, La 21%"}, {"frequency_cm-1": 168, "symmetry": "Ag", "relative_intensity": null, "raman_active": true, "kinetic_energy": "Se 78%", "motion": "stretches Ag–Se"}, {"frequency_cm-1": 171, "symmetry": "B2u (∥ b)", "relative_intensity": 26, "raman_active": false, "kinetic_energy": "Se 76%", "motion": "stretches Ag–Se"}, {"frequency_cm-1": 174, "symmetry": "B3u (∥ a)", "relative_intensity": 66, "raman_active": false, "kinetic_energy": "S 59%, Se 23%"}, {"frequency_cm-1": 184, "symmetry": "B1u (∥ c)", "relative_intensity": 49, "raman_active": false, "kinetic_energy": "S 72%, La 22%"}, {"frequency_cm-1": 185, "symmetry": "B2g", "relative_intensity": null, "raman_active": true, "kinetic_energy": "S 100%"}, {"frequency_cm-1": 190, "symmetry": "B1g", "relative_intensity": null, "raman_active": true, "kinetic_energy": "S 95%"}, {"frequency_cm-1": 217, "symmetry": "B3g", "relative_intensity": null, "raman_active": true, "kinetic_energy": "S 88%"}, {"frequency_cm-1": 233, "symmetry": "B2u (∥ b)", "relative_intensity": 51, "raman_active": false, "kinetic_energy": "S 74%, La 22%"}, {"frequency_cm-1": 237, "symmetry": "Ag", "relative_intensity": null, "raman_active": true, "kinetic_energy": "S 97%"}, {"frequency_cm-1": 239, "symmetry": "B1u (∥ c)", "relative_intensity": 4, "raman_active": false, "kinetic_energy": "S 81%", "motion": "stretches Ag–S"}, {"frequency_cm-1": 257, "symmetry": "B3g", "relative_intensity": null, "raman_active": true, "kinetic_energy": "S 90%", "motion": "stretches Ag–S"}, {"frequency_cm-1": 259, "symmetry": "B2u (∥ b)", "relative_intensity": 0, "raman_active": false, "kinetic_energy": "S 87%", "motion": "stretches Ag–S"}, {"frequency_cm-1": 260, "symmetry": "Ag", "relative_intensity": null, "raman_active": true, "kinetic_energy": "S 92%", "motion": "stretches Ag–S"}]}, "ground_state": {"method": "r²SCAN+rVV10", "program": "dft", "energy_above_hull_meV_per_atom": 67, "magnetic_order": "none"}, "notes_on_the_results": {"notes": ["The Born charges, as means over directions and each element's atoms, are 0.49 for Ag, 2.77 for Sr, 3.81 for La, −2.28 for Se and −2.39 for S. A line's dipole needn't follow from the mean Born charges, since their principal values run from 2.26 to 3.27 for Sr, from 2.44 to 4.52 for La and from −2.84 to −1.74 for S."]}, "run_times": {"this_property": ["r²SCAN+rVV10 finite-difference Γ-point phonons with their ground state (12 atoms, 81 k-points): 3.1 min on 16 vCPUs (Intel Xeon).", "r²SCAN DFPT permittivity and Born charges with their ground state (12 atoms, 81 k-points, further k-points of its own for the field's response): 34 s on 16 vCPUs (AMD EPYC).", "Together these used 59 vCPU-minutes."]}}